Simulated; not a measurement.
{"fragment": "cyclo[C(CH2CH3)CH2CHCHCHCH]", "formula": "C8H11", "face": "Ru(10-11)", "about": "Part of a network of reactions for the thermal atomic layer deposition of Ru on itself. The slab was cut from the crystal at rev-vdW-DF2's lattice (a = 2.711, c = 4.276 Å), and is 6.5 Å thick, with its lowest 50% of atoms held. In rev-vdW-DF2 its surface energy is 10% above that of the lowest face that was tried, (0001). In rev-vdW-DF2's tests of this slab with Cl, CO and an adatom, a finer k-mesh than the energies' moved an energy of adsorption by up to 0.02 eV (1.0%), a wider cell (where the site was the same) by 0.008 eV (0.4%), and more held layers by 0.09 eV (4.8%), where the percentages are of those energies' mean size.", "method": "Plane-wave PAW DFT. rev-vdW-DF2 made the structures and vibrations, from starts that learned potentials proposed, and r²SCAN+rVV10, optB88-vdW and RPBE are single points on those structures. optB88-vdW is close kin to rev-vdW-DF2, so their agreement shows little, and RPBE has no dispersion, so it binds large fragments too weakly. A star marks what is adsorbed. Each fragment is alone in its cell on a clean face, where a film that grows is crowded and rough. Energies are electronic, with no zero-point energy unless they say so. The slab is Ru56, with its lowest 28 atoms held, in a cell of 0.93 nm² by 25 Å, with a dipole correction. Its k-mesh is 2×2 shifted for structures and 3×3 for energies, which are extrapolated from a Gaussian smearing of 0.2 eV. Each energy had a search for lower electronic states. rev-vdW-DF2's also tested for a magnet, and the other methods have spin only where it found one. Free molecules and solids were relaxed in rev-vdW-DF2 too, in cells and meshes of their own, and each method has one cutoff for them and the slab. Atoms count as bonded within 1.22 times the sum of their covalent radii plus 0.1 Å, and hollows of different stacking aren't told apart. Wavenumbers are with the slab held still, so by the reduced mass the stretch of a bond to one of its atoms is too low, by up to about half where that atom is much the lighter.", "search": "The learned potential PET-MAD relaxed 112 starts, which were made by docking it at random sites. It then tried 96 changes to the lowest. Another learned potential relaxed 144 more starts. DFT relaxed 5 of the proposed structures.", "known_errors": ["Against 9 binding energies of H, O and small molecules on Ru, Rh and Ir, derived from measurements, the mean absolute error was 0.33 eV (29% of the mean size) in rev-vdW-DF2, 0.49 (43%) in r²SCAN+rVV10, 0.33 (29%) in optB88-vdW and 0.29 (25%) in RPBE. In rev-vdW-DF2, all of them were too strong. RPBE's error is mostly that of NH₃ and two alkanes, which it binds too weakly or not at all. In rev-vdW-DF2, 7 differences between them of over 0.2 eV (0.61 on average) were 25% off, and 100% had the right sign. So rev-vdW-DF2 missed our pass mark (0.2 eV and 25%, with differences under 50% off and 85% right in sign). Trends between faces are barely tested. No measured case had a halogen, a precursor or a large ligand, or was on Mo or a compound.", "A random 75 early fragments were searched again, about three times as hard and from another seed. In rev-vdW-DF2 that found a state over 0.1 eV lower (3% of a mean formation energy) in 6 of them, by at most 0.8 eV. The larger ones among them had had about 50 to 65 starts on PET-MAD, where later ones have 112."], "first_starts_that_became_something_else_on_PET-MAD": {"cyclo[C(CH2CH3)CCHCHCHCH2]* + H*": 7, "cyclo[C(CH2CH3)CH2CHCCHCH]* + H*": 4, "cyclo[C(CH2CH3)CH2CHCHCCH]* + H*": 3, "cyclo[C(CH2CH3)CH2CH(C)CHCH]* + H*": 2, "others": 2}, "formation_energy_eV": {"reaction": "8 CH4(g) → cyclo[C(CH2CH3)CH2CHCHCHCH]* + 10.5 H2(g)", "rev-vdW-DF2": 4.8, "r²SCAN+rVV10": 5.38, "optB88-vdW": 4.91, "RPBE": 8.04, "range": "3.24 eV, 56% of their mean size (0.58 eV without RPBE)", "signs": "agree"}, "in_rev-vdW-DF2": {"bonded": "C to 1 Ru (×4); C to 2 Ru", "bonds_to_the_slab_Å": {"C8–Ru(s)": [2.15], "C9–Ru(s)": [2.42, 2.5], "C11–Ru(s)": [2.12], "C13–Ru(s)": [2.38], "C15–Ru(s)": [2.16]}, "own_bonds_Å": {"C1–C5": 1.52, "C5–C8": 1.52, "C8–C9": 1.46, "C9–C11": 1.45, "C11–C13": 1.45, "C13–C15": 1.44, "C8–C17": 1.52, "C15–C17": 1.51}, "bader_charge_e": -0.43, "bader_charges_e": {"C1": -0.0, "C5": 0.06, "C8": -0.1, "C9": -0.14, "C11": -0.12, "C13": -0.13, "C15": -0.12, "C17": 0.04}, "work_function_eV": {"clean": 5.2, "with_it": 4.02}, "d_band_centre_of_the_bonded_atoms_when_clean_eV": -1.38, "largest_move_of_a_slab_atom_Å": 0.12, "wavenumbers_cm-1": "71 87 97 103 182 219 239 284 297 375 404 410 449 527 541 576 702 732 739 789 809 862 884 921 931 953 979 1002 1033 1074 1083 1111 1145 1211 1250 1257 1277 1296 1333 1350 1362 1383 1396 1409 1413 1466 2595 2780 2799 2851 2863 2901 2944 2960 3018 3037 3060", "poses_and_their_eV_above_it_on_the_structures_mesh": [["C to 1 Ru (×4); C to 2 Ru", 0.0], ["C to 1 Ru (×5)", 0.04], ["C to 1 Ru (×5)", 0.09], ["C to 1 Ru (×3); C to 2 Ru (×2)", 0.14]], "structure_Å": "C1 0.00 0.00 2.85; H2 -1.07 0.21 2.76; H3 0.55 0.41 1.95; H4 0.40 0.62 3.67; C5 0.33 -1.47 3.05; H6 0.14 -1.73 4.11; H7 1.40 -1.63 2.87; C8 -0.47 -2.47 2.21; C9 0.16 -3.78 2.10; H10 1.21 -3.85 2.41; C11 -0.60 -5.01 2.08; H12 -0.20 -5.89 2.58; C13 -2.03 -4.92 1.85; H14 -2.63 -5.84 2.00; C15 -2.69 -3.65 1.88; H16 -3.77 -3.68 2.13; C17 -1.96 -2.48 2.52; H18 -2.10 -2.51 3.62; H19 -2.44 -1.53 2.19; Ru(s) -0.02 -2.43 0.10; Ru(s) 0.01 -5.20 0.05; Ru(s) -2.32 -3.81 -0.23"}, "run_times": ["a search for a fragment's poses with the learned potential PET-MAD (75 atoms): 473 s on 16 vCPUs (AMD EPYC).", "relaxations with a learned potential, and not DFT (75 atoms): 31 s on one shared H100.", "rev-vdW-DF2 relaxation of a slab, 6 runs (56 to 75 atoms): 27 to 245 s each on 16 vCPUs (AMD EPYC, Intel Xeon).", "rev-vdW-DF2 single point on a slab, with a search for lower electronic states, 4 runs (56 to 75 atoms): 19 to 492 s each on 16 vCPUs (AMD EPYC, Intel Xeon).", "r²SCAN+rVV10 single point on a slab, with a search for lower electronic states, 2 runs (56 to 75 atoms): 107 to 281 s each on 16 vCPUs (AMD EPYC, Intel Xeon).", "optB88-vdW single point on a slab, with a search for lower electronic states, 2 runs (56 to 75 atoms): 68 to 92 s each on 16 vCPUs (AMD EPYC, Intel Xeon).", "RPBE single point on a slab, with a search for lower electronic states, 2 runs (56 to 75 atoms): 29 to 88 s each on 16 vCPUs (AMD EPYC, Intel Xeon).", "rev-vdW-DF2 force constants of an adsorbate by finite differences in the DFT code, 4 runs (75 atoms): 415 to 1,736 s each on 16 vCPUs (AMD EPYC, Intel Xeon)."]}